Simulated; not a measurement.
{"formula": "LaAu2Ga2Sn", "space_group": "P-3m1", "property": "Bader charges", "method": {"name": "r²SCAN, with Bader's analysis of the density", "program": "our DFT code", "known_error": "In our tests on over 100 crystals, our DFT code's and VASP's mean charges of an element differed by 0.01 e in the median, and by about 0.3 e at most, in perchlorates, where our DFT code's match a calculation with all the electrons."}, "notes": ["A Bader charge is not an oxidation state: in a salt it's usually smaller, and in an alloy it also counts how the atoms share the space.", "Our own script averages the atoms' charges, and gives any maximum of the density on a bond between two like atoms of a non-metal or metalloid to those atoms.", "Electrons between the atoms, as in an electride, count as an atom's unless the density has a maximum there.", "The values leave out spin–orbit coupling.", "The remaining notes are on the crystal's structure and ground state.", "r²SCAN puts grey tin, the reference for Sn, about 0.1 eV per atom too far below white tin, the metal (against the real difference in Mehl et al., arXiv:2010.07168). So a metal's formation energy can be about 0.1 eV too high for each Sn atom, as our fit to measured intermetallics also finds, with a wide scatter. That changes its energy above the hull only where elemental Sn is a competing phase."], "structure": {"cell": {"a": 4.537, "c": 7.312}, "sites": [["La", "1a", 0, 0, 0], ["Au", "2d", "1/3", "2/3", 0.2901], ["Ga", "2d", "1/3", "2/3", 0.748], ["Sn", "1b", 0, 0, 0.5]], "relaxed_in": "r²SCAN", "starting_structure": "a calculated one from the Alexandria database"}, "values": {"mean_charges_e": {"La": 1.55, "Au": -1.06, "Ga": 0.12, "Sn": 0.32}, "mean_basin_volumes_Å3": {"La": 22.2, "Au": 25.3, "Ga": 17.8, "Sn": 21.8}}, "ground_state": {"method": "r²SCAN", "program": "our DFT code", "energy_above_hull_meV_per_atom": 116, "magnetic_order": "none"}, "run_times": {"this_property": ["Our DFT code, r²SCAN single point with Bader charges (6 atoms, 847 k-points): 36 s on 4 vCPUs (Intel Xeon)."]}}